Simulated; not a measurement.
{"material": "amorphous Zr₀.₆Ti₀.₄O₂ on monolayer MoS₂", "family": "amorphous insulators on monolayer channels", "design": {"channel": "MoS2", "host": "Zr", "guest": "Ti", "share": 0.4, "nitrogen": 0}, "what": "one periodic stack of amorphous Zr₀.₆Ti₀.₄O₂ and monolayer MoS₂, with two interfaces", "formula": "Mo12Ti15Zr22H8O78S24", "method": "A stack is periodic, with one perfect trigonal prismatic sheet of 12 formula units between the two faces of a film of the insulator. The film was melted and quenched alone by the learned potential PET-MAD, with every mass set to 25 u, and four hydrogens on each face, which extra anions balance (two H₂O in an oxide). Restraints kept it within 21 Å, the anions apart, and each hydrogen on an anion near its face. That potential, with D3's dispersion, laid the sheet on the film and set the stack's height. Then r²SCAN+rVV10 relaxed its atoms for up to about eight steps at Γ, and r²SCAN at one other k-point lined up the sheet and the film's middle by the potentials at their atoms. The insulator's edges are medians over 6 cells of the glass alone, which PET-MAD quenched and r²SCAN relaxed. They are from PBE0 with 1/ε∞ of exact exchange, in one snapshot of PET-MAD's zero-point and 300 K vibrations. The sheet is cut from the 2H crystal, as r²SCAN+rVV10 relaxes that. Its edges are the free sheet's in HSE06, each moved as spin–orbit coupling moves r²SCAN's. The code is our DFT code, but for the crystal, the spin–orbit shifts and the glass's ε∞, which are VASP's.", "check_against_measurements": {"summary": "This method failed its check, against 20 barriers for holes by photoemission on MoS₂ and WS₂ of one or more layers. A change of insulator was 1.31 eV off (root mean square), where 0.5 was allowed and predicting no change gives 1.28. The values were 1.0 eV off, and the worst, one each of TiO₂ and ZnO, 2.5 eV. Three changes of channel on silica were 0.95 eV off, against 0.57. Six conduction edges by internal photoemission were from 0.4 eV too low to 1.4 eV too high. These figures are from before hydrogen was tethered to the anions in the melt. The channel's gap, which the barrier for electrons subtracts, is unchecked, as are the density, the permittivity and the bonds.", "properties": {}}, "caveats": ["The barriers rest on the dipoles of the film's faces, which the potential and the assumed amount of hydrogen set, and the standard errors leave that out. The potential feels no long-range field, and nothing keeps a film unpolarised. So a stack's barriers are for the film's middle, between faces whose own can differ by 2 eV. An insulator that is grown on a sheet may meet it quite differently, and its screening of the sheet's gap isn't included.", "A stack has a gap if r²SCAN gives it over 0.3 eV at its one k-point. The others are averaged in, and the mean is unsound if they are the majority.", "By our own rule, a cell is partly crystallised if its cations' strongest Bragg peak is over half a perfect crystal's. Glassy ones have 0.15 to 0.4 of it, and some lie between.", "The hybrid's gaps of these glasses can miss those of real films by about 2 eV either way. Silica's is 9.9 eV against a measured 8.9 (Afanas'ev and Stesmans, 2000).", "The quick quench leaves defects in some films, such as molecules of water, or silicon with under four anions."], "against_photoemission": "This very pair wasn't compared. In the check's ZrO₂ on monolayer MoS₂, the barrier for holes is 1.51 eV below one group's measured value. In the check's ZrO₂ on multilayer MoS₂, the barrier for holes is 0.23 eV above one group's measured value. Those two groups' measurements conflict by about 1.7 eV, once the calculated change with thickness is allowed for. This design may miss by another amount.", "this_stack": {"electron_barrier_ev": 0.803, "hole_barrier_ev": 2.099, "r2scan_gap_at_one_k_point_ev": 1.998}, "mean_of_all_stacks": {"electron_barrier_ev": 1.187, "hole_barrier_ev": 1.716, "percent_with_a_gap": 100.0}, "partly_crystallised": false, "strongest_bragg_peak_of_the_cations": 0.241, "closest_pair_across_without_hydrogen": {"atoms": "S–O", "angstrom": 2.96}, "hydrogens_on_no_anion": 0, "oxygens_with_two_or_more_hydrogens": 1, "quench_ps": 13.8, "structure_from_learned_potential": {"lattice_angstrom": [[11.0, 0.0, 0.0], [-5.5, 9.526, 0.0], [0.0, 0.0, 23.802]], "sites_fractional": [["Mo", 0.1554, 0.6606, 0.0614], ["S", 0.8233, 0.327, 0.9966], ["S", 0.8228, 0.3279, 0.1268], ["Mo", 0.3211, 0.994, 0.0621], ["S", 0.9896, 0.6623, 0.9965], ["S", 0.9888, 0.6613, 0.1266], ["Mo", 0.1543, 0.1604, 0.0606], ["S", 0.8228, 0.8282, 0.9959], ["S", 0.8221, 0.8283, 0.1265], ["Mo", 0.3212, 0.4934, 0.0605], ["S", 0.9883, 0.1612, 0.9957], ["S", 0.9887, 0.1606, 0.1264], ["Mo", 0.4885, 0.8272, 0.0611], ["S", 0.1545, 0.494, 0.9956], ["S", 0.1558, 0.4942, 0.1265], ["Mo", 0.4874, 0.3266, 0.0607], ["S", 0.1557, 0.994, 0.996], ["S", 0.1542, 0.995, 0.1269], ["Mo", 0.6562, 0.6617, 0.061], ["S", 0.3213, 0.3269, 0.995], ["S", 0.3195, 0.3268, 0.1253], ["Mo", 0.8225, 0.9944, 0.0611], ["S", 0.4893, 0.6605, 0.9958], ["S", 0.4882, 0.66, 0.1261], ["Mo", 0.6556, 0.1609, 0.0615], ["S", 0.3212, 0.8287, 0.9967], ["S", 0.3218, 0.8266, 0.1267], ["Mo", 0.8233, 0.4938, 0.061], ["S", 0.4874, 0.1592, 0.9965], ["S", 0.4889, 0.1617, 0.127], ["Mo", 0.9888, 0.8283, 0.0614], ["S", 0.6558, 0.4938, 0.9958], ["S", 0.6566, 0.4949, 0.1253], ["Mo", 0.9892, 0.3273, 0.0615], ["S", 0.6555, 0.9948, 0.9959], ["S", 0.6556, 0.994, 0.1265], ["O", 0.0627, 0.3034, 0.583], ["Ti", 0.2678, 0.7422, 0.6642], ["Zr", 0.8195, 0.9096, 0.5986], ["O", 0.7556, 0.2416, 0.5276], ["Zr", 0.414, 0.3335, 0.4394], ["Zr", 0.3371, 0.8052, 0.8148], ["O", 0.8784, 0.7497, 0.6174], ["Zr", 0.1039, 0.8929, 0.5943], ["O", 0.9426, 0.8812, 0.715], ["O", 0.0723, 0.8533, 0.4393], ["Ti", 0.236, 0.7582, 0.3066], ["O", 0.7197, 0.0124, 0.5635], ["O", 0.3623, 0.4778, 0.7186], ["O", 0.1093, 0.7713, 0.6595], ["O", 0.3599, 0.7094, 0.3419], ["Ti", 0.9222, 0.7182, 0.4751], ["O", 0.2298, 0.8797, 0.3567], ["Ti", 0.6682, 0.341, 0.7004], ["O", 0.2921, 0.0407, 0.6319], ["Zr", 0.7305, 0.3792, 0.477], ["Zr", 0.113, 0.8625, 0.7414], ["O", 0.9294, 0.6552, 0.7403], ["Zr", 0.2467, 0.5692, 0.4125], ["Zr", 0.0848, 0.0464, 0.473], ["O", 0.4766, 0.2652, 0.7079], ["Ti", 0.8526, 0.5728, 0.594], ["O", 0.945, 0.4699, 0.5821], ["O", 0.0785, 0.4464, 0.4698], ["O", 0.8091, 0.2991, 0.6698], ["O", 0.9897, 0.1636, 0.4879], ["Zr", 0.3908, 0.202, 0.5714], ["O", 0.126, 0.7767, 0.8128], ["O", 0.4648, 0.4189, 0.3524], ["O", 0.6607, 0.2826, 0.8943], ["O", 0.2573, 0.3938, 0.429], ["O", 0.6296, 0.4006, 0.4103], ["O", 0.6593, 0.6281, 0.7465], ["O", 0.2608, 0.5226, 0.5486], ["Ti", 0.0218, 0.0861, 0.7016], ["O", 0.1813, 0.5856, 0.7941], ["Ti", 0.1654, 0.4315, 0.7559], ["O", 0.7252, 0.1248, 0.8177], ["O", 0.2366, 0.0004, 0.5241], ["O", 0.9827, 0.8687, 0.3039], ["O", 0.0698, 0.6478, 0.2653], ["Zr", 0.3327, 0.2838, 0.7593], ["O", 0.4114, 0.6651, 0.6381], ["O", 0.182, 0.0804, 0.74], ["O", 0.74, 0.3833, 0.7705], ["O", 0.0949, 0.5637, 0.3608], ["O", 0.3768, 0.7323, 0.8839], ["O", 0.2526, 0.2382, 0.5073], ["O", 0.1297, 0.2832, 0.692], ["Ti", 0.8038, 0.6966, 0.6997], ["Zr", 0.6715, 0.0574, 0.4769], ["Ti", 0.1404, 0.3321, 0.5039], ["O", 0.969, 0.3611, 0.7647], ["O", 0.2888, 0.1055, 0.4167], ["O", 0.309, 0.8855, 0.7239], ["O", 0.4804, 0.9228, 0.6451], ["O", 0.4705, 0.7851, 0.7614], ["O", 0.9106, 0.5206, 0.8739], ["O", 0.6395, 0.7081, 0.3418], ["O", 0.5085, 0.2563, 0.4992], ["Zr", 0.5685, 0.1975, 0.8234], ["O", 0.4563, 0.6906, 0.4377], ["Zr", 0.1195, 0.5929, 0.5306], ["Ti", 0.4195, 0.2851, 0.297], ["O", 0.8341, 0.3382, 0.306], ["Zr", 0.523, 0.6813, 0.7131], ["O", 0.207, 0.3392, 0.8042], ["Zr", 0.6681, 0.1757, 0.3438], ["Zr", 0.2578, 0.4396, 0.6299], ["O", 0.3516, 0.8836, 0.2553], ["O", 0.0194, 0.7121, 0.5438], ["Zr", 0.9728, 0.5439, 0.7954], ["Zr", 0.8099, 0.1718, 0.7373], ["O", 0.2338, 0.724, 0.4623], ["Ti", 0.9468, 0.5234, 0.316], ["O", 0.554, 0.2001, 0.6184], ["Zr", 0.4858, 0.8277, 0.5751], ["O", 0.2353, 0.145, 0.3017], ["O", 0.2669, 0.757, 0.5836], ["O", 0.9317, 0.8872, 0.5226], ["O", 0.4387, 0.2773, 0.8208], ["O", 0.7539, 0.684, 0.4358], ["Zr", 0.5693, 0.837, 0.3676], ["Ti", 0.6731, 0.5729, 0.3677], ["O", 0.5963, 0.1295, 0.7296], ["O", 0.4729, 0.9497, 0.5123], ["Ti", 0.6046, 0.694, 0.4763], ["O", 0.8232, 0.5933, 0.3293], ["Zr", 0.8585, 0.2378, 0.5981], ["O", 0.9259, 0.0874, 0.7608], ["O", 0.5138, 0.1934, 0.3072], ["O", 0.6714, 0.0079, 0.3202], ["O", 0.8536, 0.0861, 0.6583], ["O", 0.3657, 0.3474, 0.6089], ["O", 0.5092, 0.5089, 0.4836], ["O", 0.619, 0.7545, 0.5485], ["O", 0.0344, 0.0459, 0.3906], ["O", 0.7439, 0.2282, 0.4229], ["Ti", 0.4552, 0.0673, 0.6723], ["O", 0.4722, 0.3835, 0.2333], ["Zr", 0.3173, 0.9338, 0.4495], ["O", 0.1734, 0.5575, 0.6813], ["O", 0.6958, 0.7921, 0.6623], ["O", 0.9139, 0.5557, 0.4551], ["O", 0.7412, 0.5286, 0.5362], ["O", 0.0335, 0.0246, 0.619], ["O", 0.5066, 0.9939, 0.4077], ["O", 0.7376, 0.5086, 0.6591], ["O", 0.6948, 0.9054, 0.441], ["Ti", 0.1532, 0.0105, 0.3546], ["O", 0.4223, 0.003, 0.8372], ["H", 0.4047, 0.9843, 0.2594], ["H", 0.9307, 0.7659, 0.3096], ["H", 0.5493, 0.4142, 0.2073], ["H", 0.9118, 0.8959, 0.3072], ["H", 0.7872, 0.1373, 0.8484], ["H", 0.4504, 0.7906, 0.9094], ["H", 0.748, 0.3725, 0.8929], ["H", 0.9545, 0.5892, 0.9033]]}, "structure_after_r2scan": {"lattice_angstrom": [[11.0, 0.0, 0.0], [-5.5, 9.526, 0.0], [0.0, 0.0, 23.802]], "sites_fractional": [["Mo", 0.1512, 0.6599, 0.0636], ["S", 0.8188, 0.3255, 0.9987], ["S", 0.8178, 0.3269, 0.1296], ["Mo", 0.3168, 0.9929, 0.0646], ["S", 0.9851, 0.6609, 0.9982], ["S", 0.9841, 0.6598, 0.129], ["Mo", 0.1502, 0.1594, 0.0633], ["S", 0.8178, 0.8274, 0.9978], ["S", 0.8171, 0.8267, 0.1292], ["Mo", 0.3171, 0.4928, 0.0632], ["S", 0.9835, 0.16, 0.998], ["S", 0.9841, 0.1594, 0.1294], ["Mo", 0.4837, 0.8268, 0.0636], ["S", 0.1504, 0.493, 0.9978], ["S", 0.1519, 0.4937, 0.1295], ["Mo", 0.4832, 0.3259, 0.0631], ["S", 0.1513, 0.9929, 0.9981], ["S", 0.1496, 0.9932, 0.1298], ["Mo", 0.6512, 0.6605, 0.0632], ["S", 0.3168, 0.3259, 0.9973], ["S", 0.3158, 0.3257, 0.1283], ["Mo", 0.817, 0.9935, 0.0637], ["S", 0.4844, 0.6601, 0.9981], ["S", 0.484, 0.6596, 0.129], ["Mo", 0.6504, 0.1601, 0.0639], ["S", 0.3169, 0.8279, 0.9986], ["S", 0.3169, 0.8253, 0.1293], ["Mo", 0.8183, 0.4928, 0.0631], ["S", 0.4823, 0.1579, 0.9985], ["S", 0.484, 0.1607, 0.1298], ["Mo", 0.9839, 0.8269, 0.0637], ["S", 0.6508, 0.4929, 0.9974], ["S", 0.6523, 0.4937, 0.1275], ["Mo", 0.9848, 0.3267, 0.0642], ["S", 0.6504, 0.9941, 0.9979], ["S", 0.6501, 0.9931, 0.1294], ["O", 0.0614, 0.3002, 0.5827], ["Ti", 0.2648, 0.7401, 0.6625], ["Zr", 0.8201, 0.9092, 0.5981], ["O", 0.7575, 0.2397, 0.5265], ["Zr", 0.4169, 0.3336, 0.438], ["Zr", 0.3389, 0.807, 0.8143], ["O", 0.8788, 0.7498, 0.6177], ["Zr", 0.1053, 0.8945, 0.5942], ["O", 0.941, 0.881, 0.7153], ["O", 0.0773, 0.8531, 0.4404], ["Ti", 0.24, 0.7622, 0.3053], ["O", 0.7179, 0.0104, 0.563], ["O", 0.3614, 0.4771, 0.7176], ["O", 0.1077, 0.7705, 0.659], ["O", 0.3604, 0.7083, 0.3406], ["Ti", 0.9266, 0.7205, 0.4761], ["O", 0.2308, 0.8803, 0.3566], ["Ti", 0.6666, 0.3379, 0.6983], ["O", 0.2927, 0.0411, 0.6317], ["Zr", 0.734, 0.3792, 0.4777], ["Zr", 0.1127, 0.8637, 0.7416], ["O", 0.9284, 0.6556, 0.74], ["Zr", 0.2489, 0.57, 0.4111], ["Zr", 0.0886, 0.0474, 0.4721], ["O", 0.4747, 0.258, 0.7092], ["Ti", 0.8529, 0.5725, 0.5941], ["O", 0.9441, 0.4685, 0.5813], ["O", 0.0803, 0.444, 0.4677], ["O", 0.8108, 0.2996, 0.6692], ["O", 0.9919, 0.1612, 0.4882], ["Zr", 0.3938, 0.2017, 0.5709], ["O", 0.1246, 0.7749, 0.812], ["O", 0.4675, 0.4148, 0.353], ["O", 0.654, 0.2799, 0.8946], ["O", 0.2608, 0.3951, 0.4278], ["O", 0.64, 0.4026, 0.4087], ["O", 0.6566, 0.627, 0.7452], ["O", 0.256, 0.5167, 0.5474], ["Ti", 0.0207, 0.0855, 0.7015], ["O", 0.182, 0.5878, 0.7927], ["Ti", 0.1659, 0.4335, 0.7554], ["O", 0.7251, 0.1301, 0.8175], ["O", 0.2397, 0.0026, 0.524], ["O", 0.9994, 0.8735, 0.2976], ["O", 0.0765, 0.6501, 0.2639], ["Zr", 0.3323, 0.2852, 0.759], ["O", 0.4108, 0.6613, 0.6362], ["O", 0.1808, 0.0809, 0.7401], ["O", 0.7389, 0.3798, 0.7686], ["O", 0.0935, 0.5679, 0.3614], ["O", 0.3827, 0.7454, 0.8832], ["O", 0.2565, 0.2401, 0.5058], ["O", 0.1284, 0.2825, 0.6915], ["Ti", 0.8034, 0.6962, 0.6993], ["Zr", 0.6716, 0.056, 0.4765], ["Ti", 0.1435, 0.3326, 0.5028], ["O", 0.9707, 0.3639, 0.7648], ["O", 0.2929, 0.1057, 0.4159], ["O", 0.3079, 0.8856, 0.7227], ["O", 0.477, 0.919, 0.6441], ["O", 0.4711, 0.7855, 0.7605], ["O", 0.9084, 0.5182, 0.8739], ["O", 0.6341, 0.7033, 0.3456], ["O", 0.5129, 0.2589, 0.4985], ["Zr", 0.5673, 0.2022, 0.8225], ["O", 0.456, 0.695, 0.4378], ["Zr", 0.1147, 0.5898, 0.5282], ["Ti", 0.4238, 0.2879, 0.2957], ["O", 0.8369, 0.3432, 0.3048], ["Zr", 0.5225, 0.6816, 0.7116], ["O", 0.2061, 0.3396, 0.8035], ["Zr", 0.6734, 0.1808, 0.3426], ["Zr", 0.2562, 0.4364, 0.6291], ["O", 0.3601, 0.8922, 0.2565], ["O", 0.0208, 0.7125, 0.545], ["Zr", 0.9726, 0.5449, 0.7959], ["Zr", 0.8109, 0.1744, 0.7376], ["O", 0.235, 0.7229, 0.4616], ["Ti", 0.951, 0.5288, 0.3147], ["O", 0.5555, 0.1995, 0.619], ["Zr", 0.4849, 0.8251, 0.5743], ["O", 0.238, 0.1505, 0.3006], ["O", 0.2646, 0.7526, 0.5822], ["O", 0.9359, 0.8877, 0.5227], ["O", 0.4415, 0.2871, 0.8206], ["O", 0.763, 0.6877, 0.436], ["Zr", 0.5689, 0.8393, 0.3663], ["Ti", 0.6789, 0.5738, 0.3691], ["O", 0.5975, 0.1255, 0.7277], ["O", 0.4725, 0.9492, 0.5121], ["Ti", 0.6096, 0.7008, 0.4737], ["O", 0.8332, 0.6055, 0.3299], ["Zr", 0.8584, 0.2352, 0.5976], ["O", 0.9225, 0.0863, 0.7604], ["O", 0.515, 0.1927, 0.3064], ["O", 0.6725, 0.0108, 0.3193], ["O", 0.8534, 0.0844, 0.6573], ["O", 0.3663, 0.3456, 0.6086], ["O", 0.5172, 0.5139, 0.4776], ["O", 0.6201, 0.754, 0.5465], ["O", 0.0386, 0.0452, 0.3902], ["O", 0.7441, 0.2269, 0.4226], ["Ti", 0.4534, 0.0637, 0.6735], ["O", 0.4836, 0.3984, 0.2355], ["Zr", 0.3186, 0.9329, 0.4495], ["O", 0.1725, 0.5563, 0.6802], ["O", 0.6939, 0.7904, 0.6606], ["O", 0.9229, 0.5562, 0.46], ["O", 0.7405, 0.5276, 0.5368], ["O", 0.0338, 0.0237, 0.6198], ["O", 0.5071, 0.9912, 0.4075], ["O", 0.7372, 0.5079, 0.6589], ["O", 0.6973, 0.9056, 0.4395], ["Ti", 0.1599, 0.015, 0.3526], ["O", 0.417, 0.008, 0.8306], ["H", 0.4161, 0.9923, 0.2632], ["H", 0.9326, 0.7745, 0.3082], ["H", 0.5587, 0.4328, 0.2078], ["H", 0.9434, 0.9116, 0.2832], ["H", 0.7784, 0.1317, 0.8497], ["H", 0.4344, 0.7216, 0.9093], ["H", 0.745, 0.3664, 0.8948], ["H", 0.9443, 0.5845, 0.9046]]}, "definitions": "The barrier for holes is the channel's valence edge less the insulator's, and that for electrons is the insulator's conduction edge less the channel's. By our own rule, the glass's valence edge passes over one filled level for every 20 anions, which in oxides usually puts it 0.2 to 0.7 eV under the highest, and with nitrogen can put it further. Its conduction edge passes over up to as many empty levels that are spread over fewer than ten atoms.", "run_times": ["r²SCAN and HSE06 on the channel in our DFT code, 2 runs (3 to 12 atoms): 8 to 30 s each on 16 vCPUs (AMD EPYC, Intel Xeon).", "melt, quench and vibrations of the glass with PET-MAD, 6 runs (105 atoms): 2,204 to 2,506 s each on 4 vCPUs (AMD EPYC).", "r²SCAN relaxation of the glass in our DFT code, 6 runs (105 atoms): 229 to 558 s each on 16 vCPUs (AMD EPYC).", "levels of the glass in our DFT code, once with HSE06 and twice with dielectric-dependent PBE0, 6 runs (105 atoms): 241 to 384 s each on 16 vCPUs (AMD EPYC).", "melt and quench of the film with PET-MAD, 16 runs (123 atoms): 2,010 to 2,421 s each on 4 vCPUs (AMD EPYC).", "relaxation of the sheet on the film with PET-MAD and D3, 16 runs (159 atoms): 351 to 677 s each on 4 vCPUs (AMD EPYC, Intel Xeon).", "r²SCAN+rVV10 relaxation of the stack in our DFT code, 16 runs (159 atoms): 66 to 162 s each on 16 vCPUs (AMD EPYC, Intel Xeon)."]}